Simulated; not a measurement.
{"formula": "BiCr2WO8", "space_group": "Cmmm", "property": "lattice thermal conductivity", "of": {"temperature_K": 300}, "method": {"name": "harmonic phonons by finite displacements in r²SCAN+U", "program": "Our DFT code for the forces and phonopy 4.13 for the interpolation, with our own scripts for the force constants and sums", "known_error": "In our tests of r²SCAN, 11 of 136 crystals with a measured structure had an imaginary mode, and in 7 crystals whose lowest mode was at 20i to 73i cm⁻¹, VASP's lay within 9 cm⁻¹ of it."}, "notes": ["The electrons are smeared by 0.15 eV, which weakens any anomaly that comes from the Fermi surface.", "The modes are counted in a larger cell than the crystal's primitive one, and each wave holds several of the crystal's own. So Γ, the zone's boundary and a wave that doubles the cell are here the larger cell's, and no frequency counts as the crystal's value at one of those.", "r²SCAN can invent an imaginary mode in a magnetic metal: in our test it gave a stable ferromagnet (hcp Co) a large one, in two programs.", "The k-points can move a metal's low modes far: in our tests a denser mesh raised one by half in one metal, and made a large imaginary one real in another.", "Wavevectors q are in the reciprocal axes of the conventional cell.", "The vibrations are calculated without spin–orbit coupling, which can shift them with such heavy atoms.", "The remaining notes are on the crystal's structure and ground state.", "r²SCAN+U can choose the wrong magnetic order, or give one to a crystal that really has none."], "caution": "Some of these results are doubtful; see the notes after them.", "values": {"conductivity_W_per_m_K": null}, "structure": {"cell": {"a": 6.545, "b": 6.583, "c": 6.367}, "sites": [["Bi", "2a", 0, 0, 0], ["Cr", "4l", 0, 0.5, 0.2575], ["W", "2d", 0, 0, 0.5], ["O", "4g", 0.3256, 0, 0], ["O", "4h", 0.2971, 0, 0.5], ["O", "8n", 0, 0.2005, 0.282]], "relaxed_in": "r²SCAN+U (U = 1 eV on Cr and 3 eV on W)", "starting_structure": "a calculated one from the Alexandria database"}, "ground_state": {"method": "r²SCAN+U", "program": "our DFT code", "energy_above_hull_meV_per_atom": 122, "magnetic_order": "ferrimagnetic", "kind_of_order_is_decided_in_this_method": false}, "notes_on_the_results": {"notes": ["No conductivity was calculated, since the Boltzmann equation needs every phonon to be real.", "The imaginary modes weren't calculated again with more k-points, although too few can make one where the bands are steep.", "There are imaginary modes at 4 of the 6 wavevectors that were calculated. The lowest calculated mode is 296i cm⁻¹ at q = (1/2, 1/2, 0). It has 91% of its kinetic energy on O. O moves furthest. So the crystal, as calculated, would distort at 0 K.", "The remaining notes are on the crystal's structure and ground state.", "The magnetic order is undecided, since the lowest states are too close to rank with confidence.", "In its magnetic order, a distortion shifts atoms by up to 0.05 Å, which is averaged out in the structure that is given.", "The crystal comes out as a metal with its U, which suits insulators: a U favours moments, and an order of charges or orbitals that would open a gap can be missed."]}, "run_times": {"this_property": ["Our DFT code, r²SCAN+U single point, 103 runs (spin-polarised): from 23 s (24 atoms, 128 k-points) to 3.4 min (48 atoms, 64 k-points) on 16 vCPUs (AMD EPYC), summing to 3.4 h.", "phonopy, phonon spectrum and thermal properties from given force constants (24 atoms): 2 s on 4 vCPUs (AMD EPYC).", "phonopy, phonon density of states from given force constants (24 atoms): 2 s on 4 vCPUs (AMD EPYC).", "Together these used 54 vCPU-hours."]}}